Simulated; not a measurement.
{"formula": "Pu2Pt2Sn", "space_group": "P4/mbm", "property": "electric field gradients and quadrupole couplings", "method": {"name": "r²SCAN", "program": "dft", "known_error": "These runs use the DFT code's usual PAW data, as the ground state did."}, "notes": ["The gradients are for atoms at rest. Vzz is the tensor's principal value of largest size.", "Spin–orbit coupling is left out, which can move the gradients at and beside Pu, Pt and Sn. In our tests it moved some heavy elements' by next to nothing, and Bi's in Bi₂Se₃ by over half.", "We haven't compared a gradient at Pt with measurement, so the known error doesn't cover it.", "The remaining notes are on the crystal's structure and ground state.", "A partly filled 5f shell has several states in r²SCAN, and a calculation can end in one that is up to 0.1 eV per atom above the lowest, with another gap and another ranking of the magnetic orders. In our tests, r²SCAN's volumes for metals with moments on plutonium ran from 6% too small to 10% too large.", "The ground state's moments on plutonium are the spins alone, without the orbital moments that spin–orbit coupling brings. The real moments on plutonium, and their order, may be quite different, and in many such metals they vanish.", "DFT can miss strong correlation in the 5f bands of plutonium, so the real states at the Fermi level may be quite different.", "r²SCAN can give a metal moments that are too large, or that the real one lacks, and can choose the wrong order."], "caution": "Some of these results are doubtful; see the notes after them.", "values": {"sites": {"Pu": {"Vzz_1e21_V_per_m2": null}, "Pt": {"Vzz_1e21_V_per_m2": 29.4, "asymmetry": 0.23, "Vzz_axis": "along c"}, "Sn": {"Vzz_1e21_V_per_m2": 6.82, "asymmetry": 0.0}}}, "structure": {"cell": {"a": 7.754, "c": 3.776}, "sites": [["Pu", "4g", 0.1757, 0.6757, 0], ["Pt", "4h", 0.3713, 0.8713, 0.5], ["Sn", "2b", 0, 0, 0.5]], "relaxed_in": "r²SCAN", "starting_structure": "a calculated one from the Materials Project"}, "ground_state": {"method": "r²SCAN", "program": "dft", "energy_above_hull_meV_per_atom": 12, "magnetic_order": "antiferromagnetic"}, "notes_on_the_results": {"notes": ["In 10²¹ V/m², Vzz comes out as −11.8 (asymmetry 0.06) at Pu. That isn't given as a value, since the f shell may be partly filled, and this calculation can't be relied on for which of its orbitals are filled.", "By Löwdin's projections in the DFT code, Pt's d orbitals hold 8.92 electrons, and dxy + dx²−y² − (dxz + dyz)/2 − dz² is 0.00, with z along the axis of Vzz. These counts move charge from anions to cations, so they compare only between sites with like neighbours, and to about 0.03 electron. A positive imbalance makes Vzz more positive, but uneven p orbitals, which aren't counted, often outweigh it.", "The gradient at Pt is what is left of large parts that cancel.", "At Sn, a coarser mesh of k-points may change the gradient by up to a quarter, or by 0.04 × 10²¹ V/m² where it is small.", "The gradients are those of the magnetic state, whose order, uneven filling of the orbitals or slight distortion can give a site a gradient or an asymmetry that the structure's symmetry forbids. Where it makes a site's atoms differ, the largest is given. Vzz runs from +3.30 to +6.82 at Sn."]}, "run_times": {"this_property": ["r²SCAN single point with electric field gradients (20 atoms, 384 k-points, spin-polarised): 3.9 min on 16 vCPUs (Intel Xeon).", "r²SCAN single point with electric field gradients on a coarser k-mesh as a check (20 atoms, 256 k-points, spin-polarised): 5.4 min on 16 vCPUs (Intel Xeon).", "r²SCAN single point (20 atoms, 256 k-points, spin-polarised): 1.7 min on 16 vCPUs (AMD EPYC).", "Together these used 2.9 vCPU-hours."]}}